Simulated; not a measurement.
{"formula": "MgGe3Br8", "space_group": "R-3m", "property": "effective masses", "method": {"name": "r²SCAN+rVV10 without spin–orbit coupling or phonons, as the bare bands' conductivity masses, averaged over each edge's carriers at 300 K", "program": "The DFT code and BoltzTraP2 26.3.1", "known_error": "In our tests against HSE06 with spin–orbit coupling, r²SCAN's mean masses were 8% off for the electrons of 12 semiconductors and 13% off for the holes of nine, which were mostly too light."}, "notes": ["A carrier's mass is the harmonic mean over directions.", "The distance to the next band is the least at one k-point, among the states within 0.1 eV of the edge.", "Coordinates of k are in the reciprocal axes of the conventional cell.", "The remaining notes are on the crystal's structure and ground state.", "The gap of a halide in r²SCAN+rVV10 is typically 25 to 35% too narrow, by our tests."], "values": {"electron_mass_mₑ": 0.47, "electron_masses_by_direction_mₑ": {"in the ab plane": 0.33, "along c": 3.3}, "electron_density_of_states_mass_mₑ": 0.67, "effective_density_of_conduction_states_at_300_K_per_cm3": 1.4e+19, "conduction_bottom_at": "zone-boundary point k = (0, 0, 1.5)", "distance_to_the_next_conduction_band_eV": 0.71, "hole_mass_mₑ": 2.0, "hole_masses_by_direction_mₑ": {"in the ab plane": 1.8, "along c": 2.6}, "hole_density_of_states_mass_mₑ": 6.8, "effective_density_of_valence_states_at_300_K_per_cm3": 4.4e+20, "valence_top_at": "zone-boundary point k = (0, 0.5, 1)", "distance_to_the_next_valence_band_eV": 0.01}, "structure": {"cell": {"a": 7.933, "c": 18.962}, "sites": [["Mg", "3a", 0, 0, 0], ["Ge", "9e", 0.5, 0, 0], ["Br", "6c", 0, 0, 0.2481], ["Br", "18h", 0.1598, 0.8402, 0.082]], "relaxed_in": "r²SCAN+rVV10", "starting_structure": "a calculated one from the Alexandria database"}, "ground_state": {"method": "r²SCAN+rVV10", "program": "dft", "energy_above_hull_meV_per_atom": 16, "magnetic_order": "none"}, "run_times": {"this_property": ["r²SCAN+rVV10 single point with band energies (12 atoms, 3×3×3 k-mesh, bands at 28 k-points): 8 s on 4 vCPUs (Intel Xeon).", "r²SCAN+rVV10 single point with band energies, 5 runs (12 atoms, 3×3×3 k-mesh): from 8 s (bands at 154 k-points) to 19 s (bands at 320 k-points) on 16 vCPUs, summing to 67 s.", "BoltzTraP2, band interpolation and Boltzmann transport (12 atoms, 4 bands, 582 irreducible k-points): 15 s on 4 vCPUs (Intel Xeon).", "Together these used 19 vCPU-minutes."]}}